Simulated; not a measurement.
{"formula": "SnHPO4", "space_group": "P2_1/c", "property": "point defect", "of": {"defect": "O vacancy", "site": ["O", "4e", 0.4878, 0.0805, 0.7699]}, "method": {"name": "r²SCAN+rVV10 supercell at one k-point, searched from several starting structures in PBEsol, corrected for its size, and set against HSE06's band edges", "program": "VASP 6.6.1, with our DFT code for the band edges and the permittivity, and pydefect 0.10.1 for the correction", "known_error": "Seven anion vacancies' levels were 0.6 eV from measured ones on average; formation energies were 0.5 eV off for Schottky and Frenkel pairs, nearly all in halides, and a like calculation of neutral oxygen vacancies was 0.8 eV off."}, "notes": ["The remaining notes are on the crystal's structure and ground state.", "The gap in r²SCAN+rVV10 is typically 20 to 30% too narrow, by our tests."], "caution": "Some of these results are doubtful; see the notes after them.", "values": {"host_band_gap_eV": 4.45, "stable_charges": [2, 0], "further_charges_may_be_stable": true, "transition_levels": [{"charges": "+2/0", "above_valence_band_eV": 1.27, "below_conduction_band_eV": 3.18}], "formation_energy_with_fermi_level_at_valence_band_top_eV": {"+2": -2.13, "0": 0.41}, "formation_energy_with_fermi_level_in_mid_gap_eV": 0.41, "growth_for_these_energies": {"chemical_potentials_from_elements_at_0_K_eV": {"O": -3.12}, "in_equilibrium_with": ["solid Sn₂P₂O₇ from the Materials Project", "solid SnPO₄ (structure by analogy)"]}, "opposite_growth": {"chemical_potentials_from_elements_at_0_K_eV": {"O": -2.93}, "in_equilibrium_with": ["solid SnPO₄ (structure by analogy)", "solid Sn(PO₄)(OH) (structure by analogy)"], "adds_to_formation_energy_eV": 0.19}}, "structure": {"cell": {"a": 4.595, "b": 13.431, "c": 5.753, "beta": 98.37}, "sites": [["Sn", "4e", 0.0609, 0.1552, 0.119], ["H", "4e", 0.4118, 0.0131, 0.7093], ["P", "4e", 0.4184, 0.6506, 0.9251], ["O", "4e", 0.186, 0.7183, 0.7864], ["O", "4e", 0.3127, 0.2135, 0.4658], ["O", "4e", 0.3039, 0.59, 0.1151], ["O", "4e", 0.4878, 0.0805, 0.7699]], "relaxed_in": "r²SCAN+rVV10", "starting_structure": "a measured one from the Crystallography Open Database"}, "ground_state": {"method": "r²SCAN+rVV10", "program": "our DFT code", "energy_above_hull_meV_per_atom": 0, "magnetic_order": "none"}, "notes_on_the_results": {"notes": ["Charges from +4 to 0 were calculated, in a supercell of 112 atoms whose images lie 10.1 Å apart. There, at one mean-value k-point, away from Γ, VASP relaxed ten defect structures with PBEsol, and then, with r²SCAN+rVV10, the best at each charge that the defect held. A relaxation stops, often at its first step in the second functional, once it is predicted to gain under 4 meV more in the first or 8 meV in the second, and that gain is counted. One that runs out of steps may have up to 50 meV left. The size correction (after Kumagai and Oba) uses a static permittivity of 10 to 44 by axis. Of three sites it is on the one that is lowest at a charge of +2, by 0.02 and 1.44 eV in PBEsol. Its other charges were started only there, and on another site its levels may differ. Of the four sites that O has, only three were calculated.", "Aligned by the mean electrostatic potential, HSE06's valence-band top lies 0.41 eV below r²SCAN+rVV10's, and its conduction-band bottom 0.34 eV above r²SCAN+rVV10's, whose gap is 3.70 eV with the supercell's settings. These values leave out spin–orbit coupling, which narrows the ground state's gap by 0.03 eV. Unless it is said below, a deep level stays put while those edges move, so its depth changes by that edge's shift.", "The level (+2/0) takes more than one electron at once (negative U), and there the charge +1 lies 2.03 eV higher.", "At a charge of +2, one H atom nearby moves 1.2 Å away from the site, and then has 1 O at 0.97 Å, and one O and one P have formed a bond of 1.67 Å. At a charge of 0, one H atom nearby moves 1.0 Å, into the empty site, and then has 1 P at 1.40 Å.", "By these energies the crystal can't form from H₂ and O₂ at 1000 K and 1 bar (−0.71 eV for H and −1.10 eV for O), so the growth that needs the least of those gases is taken, whether or not it is the best.", "No run was made at a negative charge, since the search stops where PBEsol shows no level of the defect's own for more electrons, so such a state isn't ruled out.", "With the Fermi level at the valence-band top, the formation energy is 1.17 eV at a charge of +1. By these runs that charge is never stable.", "With the Fermi level less than 1.06 eV above the valence-band top its energy is below zero, so it would form until it had pushed the Fermi level back.", "Only the nearest neighbours are listed, so longer bonds may be left out. HSE06 often makes so wide a gap too narrow, by a few tenths of an eV or, in the widest, by over 2 eV, so levels may lie further from one edge or both than is given, and one just inside the true gap may be missed. The edges' error also passes into the formation energies of charged states, and of those with a shallow or localised carrier."]}, "run_times": {"this_property": ["Our DFT code, r²SCAN single point (28 atoms, 30 k-points): 19 s on 4 vCPUs (AMD EPYC).", "Our DFT code, r²SCAN single point (28 atoms, 112 k-points): 16 s on 16 vCPUs (AMD EPYC).", "Our DFT code, r²SCAN single point with band energies, 2 runs (28 atoms, 30 k-points): 16 s (bands at 72 k-points) and 17 s (bands at 17 k-points) on 16 vCPUs.", "Our DFT code, HSE06 single point (28 atoms, 16 k-points): 72 s on 16 vCPUs (AMD EPYC).", "Our DFT code, r²SCAN single point with band energies (28 atoms, 72 k-points, bands at 4 k-points): 16 s on 16 vCPUs (AMD EPYC).", "Our DFT code, r²SCAN DFPT Γ-point phonons, permittivity and Born charges with their ground state (28 atoms, 30 k-points, further k-points of its own for the field's response): 73 s on 16 vCPUs (AMD EPYC).", "pydefect, finite-size charge corrections, 11 runs: 2 to 5 s each on 4 vCPUs (Intel Xeon), summing to 37 s.", "Its runs, timed or not, include those on the perfect crystal, and any on an element, but not those behind its hull of competing phases."]}}